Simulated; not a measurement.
{"formula": "WRh8", "space_group": "I4/mmm", "property": "Bader charges", "method": {"name": "r²SCAN, with Bader's analysis of the density", "program": "our DFT code", "known_error": "In our tests on over 100 crystals, our DFT code's and VASP's mean charges of an element differed by 0.01 e in the median, and by about 0.3 e at most, in perchlorates, where our DFT code's match a calculation with all the electrons."}, "notes": ["A Bader charge is not an oxidation state: in a salt it's usually smaller, and in an alloy it also counts how the atoms share the space.", "Our own script averages the atoms' charges, and gives any maximum of the density on a bond between two like atoms of a non-metal or metalloid to those atoms.", "Electrons between the atoms, as in an electride, count as an atom's unless the density has a maximum there.", "The values leave out spin–orbit coupling."], "values": {"mean_charges_e": {"W": 1.22, "Rh": -0.15}, "mean_basin_volumes_Å3": {"W": 12.4, "Rh": 14.1}}, "structure": {"cell": {"a": 8.101, "c": 3.814}, "sites": [["W", "2a", 0, 0, 0], ["Rh", "8h", 0.3375, 0.3375, 0], ["Rh", "8i", 0.3313, 0, 0]], "relaxed_in": "r²SCAN", "starting_structure": "a calculated one, made by putting other elements into a structure from the Materials Project or the Crystallography Open Database and relaxing it with the learned potential PET-OMat"}, "ground_state": {"method": "r²SCAN", "program": "our DFT code", "energy_above_hull_meV_per_atom": 0, "magnetic_order": "none"}, "run_times": {"this_property": ["Our DFT code, r²SCAN single point with Bader charges (9 atoms, 648 k-points): 25 s on 4 vCPUs (AMD EPYC)."]}}